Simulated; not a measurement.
{"stack_from_the_bottom_up": "Ru(0001) | 1 atomic plane of TiN(001) | Ru(0001)", "subject": "The electrical resistance and the adhesion of a thin crystalline layer between two conductors, as at the floor of a via in a chip's wiring.", "series": ["Conductors on both sides of 1 atomic plane of TiN(001) (what changes is the conductor, and with it the match of the lattices)", "Films of TiN(001) between two crystals of Ru(0001) (what changes is the film's thickness)"], "method": {"structure": "Plane-wave PAW r²SCAN in our DFT code, at 0 K, with a smooth cutoff centred on 510 eV and no spin–orbit coupling. The slab has 182 atoms and 100 Å², with vacuum beyond it and a dipole correction. Its crystals share one plane lattice, at which each bulk was relaxed along the normal. Each lead's outer planes keep that bulk's spacing, and the upper ones move as one block. The rest was relaxed with 8 k-points in the plane and 0.2 eV of Gaussian smearing, without spin.", "search": "The learned potentials PET-MAD-XS and PET-MAD proposed forms, in 900 relaxations and short anneals. Those varied each crystal's translation and twin, and the number of each lead's atoms at its face (by whole formula units), which come from or go to its bulk. The first, independent searches ended 0.00 and 0.03 J/m² over PET-MAD's lowest, and others went on from their forms, so a lower one may well exist. r²SCAN relaxed 9 forms, and the lowest that kept both leads' crystals whole is given, whose start PET-MAD had put 0.02 J/m² over its own. The faces, their terminations and orientation, and the repeat were chosen, and not searched. The interfaces were kept sharp, so mixing and reaction weren't tried.", "resistance": "Landauer transmission at zero bias between two semi-infinite perfect crystals, from plane-wave PAW DFT in our DFT code, in r²SCAN, PBEsol and LAK (the meta-GGA of Lebeda, Aschebrock and Kümmel), all on one structure. The junction's potential comes from a slab of 358 atoms, with about 15 Å or more of each crystal, k-points that span 38 Å or more, a Gaussian smearing of 0.1 eV and no search for lower electronic states. Each crystal's potential comes from a bulk run of its own. The plane waves fade out smoothly around 510 eV in r²SCAN, 480 eV in PBEsol and 570 eV in LAK. The conductance per area, G, is averaged over the electrons' energies at 300 K, with the atoms at rest, and is summed over 52 inequivalent k-points in r²SCAN, on a fixed mesh of 10×10. With G₁ and G₂ the perfect crystals' ballistic conductances, the specific resistance is 1/G − (1/G₁ + 1/G₂)/2, a formula that takes the arriving electrons' directions to be randomised. 1 fΩ m² is 10⁻¹⁵ Ω m².", "adhesion": "The work of adhesion parts two materials. A bare lead is left with a perfect, pure face, for which any atoms come from or go to its bulk, and a film stays on its other side. Each half keeps the stack's plane lattice, and was shaken and relaxed by r²SCAN, with no search for reconstructions. The energies are single points with 18 k-points and 0.15 eV of smearing, extrapolated to none, each with a search for lower electronic states, which tries other magnetic orders in r²SCAN only. PBEsol and RPBE use r²SCAN's structures, scaled evenly to their own mean volume of the two leads."}, "checks_and_errors": {"resistance": "This method missed its lab check. On sharp joins of 27 pairs of elemental metals, the main method differed from the resistances measured in cold, mostly sputtered multilayers by a factor of 1.8 on average, with 16 too high, and several off by over threefold. A magnet counted by a quarter of the sum of its two spins' resistances. Without the 4 pairs that mix most in those samples the mean factor was 1.6. Where two pairs' measurements differ by over 75%, it ordered them rightly 83% of the time. Through a layer of h-BN it was many orders of magnitude under the one measurement, whose transferred sheet may not have been in clean contact. We found no usable measurement for a conducting liner, a residue or a compound's join. As a second code, SIESTA with TBtrans repeated 88 of our smaller junctions in PBEsol, on the same structures and by the same formula. Of those, 53 had a liner or residue, and 81 were drawn at random. It gave no result on 2 more. It hadn't finished 2 more. Our DFT code's whole resistance differed from SIESTA's by a median 1.9%, and by at most 17%.", "adhesion": "Works of adhesion missed our lab check, on 12 similar pairs, nearly all with Cu. Clean cells at 0 K differed from the measurements, most of which were made hot, by 99% of their size on average (10 too high).", "our_tests_of_these_stacks": "In 12 stacks, longer leads with refined k-points moved the resistance by under 4%, but by 9% through graphene. In eight, denser k-points moved the work by under 1%. Relaxing 4 Å more of each lead moved the work by up to 3%, and the resistance by up to 4% in six joins and by 5, 9 and 21% through three crystalline films. In 11 such stacks drawn at random, a search of twice the effort from another seed found a form over 0.01 J/m² lower once, by 0.08 J/m². The match matters more: Mo(001) | TiN(001) | Mo(001) had about three times the resistance and twice the adhesion with Mo[100] along TiN[110], atom for atom, as with their cube axes aligned, at 8:9 cells.", "limits": "The film has no vacancies or grain boundaries, and its atoms are at rest, so it lacks a real film's own resistivity, and its resistance needn't rise with its thickness. A real liner is often amorphous, off its formula or oxidised. A small repeat has no widely spaced misfit dislocations, and fixes the crystals' orientation and strain."}, "layers_in_r²SCAN": {"lower Ru": {"crystal": "hcp", "surface_cells": 16, "principal_strains_in_the_plane_percent": [0.1, -1.0], "strain_along_the_normal_percent": 0.3}, "TiN": {"crystal": "rock salt", "surface_cells": 11, "principal_strains_in_the_plane_percent": [2.1, -0.1], "height_from_its_lowest_atom_to_its_highest_A": 2.08, "mean_and_largest_distance_of_an_atom_from_its_crystal's_site_A": [0.37, 1.54], "least_angle_between_its_closest_rows_of_metal_atoms_and_those_of_the_crystal_below_deg": 4}, "upper Ru": {"crystal": "hcp", "surface_cells": 16, "principal_strains_in_the_plane_percent": [0.1, -1.0], "strain_along_the_normal_percent": 0.3, "least_angle_between_its_closest_rows_of_metal_atoms_and_those_of_the_crystal_below_deg": 4}, "atoms_added_to_the_lower_and_the_upper_lead's_perfect_face": [0, 0]}, "resistance": {"by_method": {"r²SCAN": {"specific_resistance_fOhm_m2": 1.41, "conductance_per_fOhm_m2": 0.5006, "perfect_crystal's_ballistic_conductance_per_fOhm_m2": 1.69, "percent_of_channels_reflected": 70.4, "change_in_the_resistance_on_every_other_k_point_percent": 2.5}, "PBEsol": {"specific_resistance_fOhm_m2": 1.34, "conductance_per_fOhm_m2": 0.5171, "perfect_crystal's_ballistic_conductance_per_fOhm_m2": 1.68, "percent_of_channels_reflected": 69.2, "change_in_the_resistance_on_every_other_k_point_percent": 2.5}, "LAK": {"specific_resistance_fOhm_m2": 1.49, "conductance_per_fOhm_m2": 0.4813, "perfect_crystal's_ballistic_conductance_per_fOhm_m2": 1.7, "percent_of_channels_reflected": 71.6, "change_in_the_resistance_on_every_other_k_point_percent": 2.6}}, "range_across_methods_as_percent_of_their_mean": 10.6, "what_it_adds_to_a_via_of_10_by_10_nm_in_r²SCAN_ohm": 14.1}, "adhesion": {"lower Ru | TiN": {"work_of_adhesion_J_m2": {"r²SCAN": 2.41, "PBEsol": 2.75, "RPBE": 1.83}, "work_functions_of_the_parted_faces_in_r²SCAN_eV": {"lower half": 4.97, "upper half": 3.46}}, "TiN | upper Ru": {"work_of_adhesion_J_m2": {"r²SCAN": 2.41, "PBEsol": 2.75, "RPBE": 1.83}, "work_functions_of_the_parted_faces_in_r²SCAN_eV": {"lower half": 3.46, "upper half": 4.97}}}, "with_copper_for_comparison": {"Cu(111) | 1 atomic plane of TiN(001) | Cu(111)": {"specific_resistance_fOhm_m2": {"r²SCAN": 0.858, "PBEsol": 0.84, "LAK": 0.889}, "least_work_of_adhesion_J_m2": {"r²SCAN": 1.67, "PBEsol": 1.84, "RPBE": 1.1}}}, "bonds_and_charges_in_r²SCAN": {"lower Ru | TiN": {"spacing_of_the_two_first_layers_A": 2.31, "their_ranges_of_heights_A": [0.18, 2.08], "pairs_of_the_two_materials": {"Ru-N": {"shortest_A": 2.0, "within_2.59_A": {"per_nm2": 14.9, "mean_A": 2.25}}, "Ru-Ti": {"shortest_A": 2.53, "within_3.48_A": {"per_nm2": 38.8, "mean_A": 2.95}}}, "atoms_at_the_interface": {"lower Ru": {"Ru": {"atoms": 16, "mean_bader_charge_e": -0.06}}, "TiN": {"Ti": {"atoms": 11, "mean_bader_charge_e": 1.66}, "N": {"atoms": 11, "mean_bader_charge_e": -1.49}}}}, "TiN | upper Ru": {"spacing_of_the_two_first_layers_A": 2.36, "their_ranges_of_heights_A": [2.08, 0.22], "pairs_of_the_two_materials": {"N-Ru": {"shortest_A": 1.99, "within_2.59_A": {"per_nm2": 11.0, "mean_A": 2.17}}, "Ti-Ru": {"shortest_A": 2.5, "within_3.48_A": {"per_nm2": 37.8, "mean_A": 2.93}}}, "atoms_at_the_interface": {"TiN": {"Ti": {"atoms": 11, "mean_bader_charge_e": 1.66}, "N": {"atoms": 11, "mean_bader_charge_e": -1.49}}, "upper Ru": {"Ru": {"atoms": 16, "mean_bader_charge_e": -0.09}}}}, "the leads' deeper relaxed planes": {"lower Ru": {"Ru": {"atoms": 32, "mean_bader_charge_e": 0.01}}, "upper Ru": {"Ru": {"atoms": 32, "mean_bader_charge_e": 0.01}}}, "net_bader_charge_e_per_nm2": {"lower Ru": -0.6, "TiN": 1.8, "upper Ru": -1.2}}, "notes": ["The TiN is partly rebuilt, with its atoms 0.4 Å from its crystal's sites on average, and up to 1.5 Å."], "structure": {"about": "The relaxed slab. Its first 32 atoms and its next 32 are perfect crystal, which the lower and the upper lead continue.", "cell_A": [[9.6549, 0.0, 0.0], [2.9465, 10.3986, 0.0], [0.0, 0.0, 35.0]], "atoms_A": [["Ru", -0.001, 0.002, 8.636], ["Ru", 2.597, 0.652, 8.636], ["Ru", 5.195, 1.302, 8.636], ["Ru", 7.793, 1.952, 8.636], ["Ru", 0.736, 2.601, 8.636], ["Ru", 3.334, 3.251, 8.636], ["Ru", 5.931, 3.901, 8.636], ["Ru", 8.529, 4.551, 8.636], ["Ru", 1.472, 5.201, 8.636], ["Ru", 4.07, 5.851, 8.636], ["Ru", 6.668, 6.501, 8.636], ["Ru", 9.266, 7.151, 8.636], ["Ru", 2.209, 7.801, 8.636], ["Ru", 4.807, 8.451, 8.636], ["Ru", 7.405, 9.101, 8.636], ["Ru", 10.002, 9.75, 8.636], ["Ru", 11.491, 9.314, 6.5], ["Ru", 4.434, 9.964, 6.5], ["Ru", 4.085, 0.215, 6.5], ["Ru", 6.683, 0.865, 6.5], ["Ru", 9.281, 1.515, 6.5], ["Ru", 2.224, 2.165, 6.5], ["Ru", 4.822, 2.815, 6.5], ["Ru", 7.42, 3.464, 6.5], ["Ru", 10.018, 4.114, 6.5], ["Ru", 2.961, 4.764, 6.5], ["Ru", 5.558, 5.414, 6.5], ["Ru", 8.156, 6.064, 6.5], ["Ru", 10.754, 6.714, 6.5], ["Ru", 3.697, 7.364, 6.5], ["Ru", 6.295, 8.014, 6.5], ["Ru", 8.893, 8.664, 6.5], ["Ru", 11.876, 7.891, 26.097], ["Ru", 9.278, 7.241, 26.097], ["Ru", 6.681, 6.592, 26.097], ["Ru", 4.083, 5.942, 26.097], ["Ru", 11.14, 5.292, 26.097], ["Ru", 8.542, 4.642, 26.097], ["Ru", 5.944, 3.992, 26.097], ["Ru", 3.346, 3.342, 26.097], ["Ru", 10.403, 2.692, 26.097], ["Ru", 7.805, 2.042, 26.097], ["Ru", 5.207, 1.392, 26.097], ["Ru", 2.609, 0.742, 26.097], ["Ru", 9.666, 0.092, 26.097], ["Ru", 10.015, 9.841, 26.097], ["Ru", 7.417, 9.191, 26.097], ["Ru", 4.819, 8.541, 26.097], ["Ru", 10.767, 6.805, 28.233], ["Ru", 8.169, 6.155, 28.233], ["Ru", 5.571, 5.505, 28.233], ["Ru", 2.973, 4.855, 28.233], ["Ru", 10.03, 4.205, 28.233], ["Ru", 7.432, 3.555, 28.233], ["Ru", 4.834, 2.905, 28.233], ["Ru", 2.237, 2.255, 28.233], ["Ru", 9.294, 1.605, 28.233], ["Ru", 6.696, 0.955, 28.233], ["Ru", 4.098, 0.306, 28.233], ["Ru", 4.446, 10.054, 28.233], ["Ru", 11.503, 9.404, 28.233], ["Ru", 8.906, 8.754, 28.233], ["Ru", 6.308, 8.104, 28.233], ["Ru", 3.71, 7.455, 28.233], ["Ru", 11.442, 9.332, 14.974], ["Ru", 4.398, 9.984, 15.067], ["Ru", 4.06, 0.194, 15.016], ["Ru", 6.668, 0.892, 14.986], ["Ru", 9.302, 1.521, 14.964], ["Ru", 2.269, 2.139, 14.952], ["Ru", 4.823, 2.754, 14.975], ["Ru", 7.391, 3.402, 14.973], ["Ru", 9.963, 4.035, 15.017], ["Ru", 2.894, 4.689, 15.11], ["Ru", 5.519, 5.38, 15.125], ["Ru", 8.185, 6.046, 15.133], ["Ru", 10.809, 6.77, 15.106], ["Ru", 3.742, 7.398, 15.04], ["Ru", 6.314, 8.052, 15.004], ["Ru", 8.896, 8.716, 15.02], ["Ru", 9.642, -0.006, 12.815], ["Ru", 2.583, 0.627, 12.891], ["Ru", 5.191, 1.282, 12.851], ["Ru", 7.806, 1.944, 12.839], ["Ru", 0.755, 2.598, 12.875], ["Ru", 3.341, 3.257, 12.91], ["Ru", 5.926, 3.916, 12.931], ["Ru", 8.52, 4.561, 12.948], ["Ru", 1.465, 5.2, 12.99], ["Ru", 4.065, 5.839, 12.986], ["Ru", 6.671, 6.486, 12.985], ["Ru", 9.269, 7.147, 12.986], ["Ru", 2.223, 7.793, 12.949], ["Ru", 4.809, 8.452, 12.92], ["Ru", 7.405, 9.094, 12.824], ["Ru", 9.987, 9.739, 12.895], ["Ru", 11.482, 9.296, 10.755], ["Ru", 4.434, 9.954, 10.748], ["Ru", 4.079, 0.214, 10.759], ["Ru", 6.684, 0.864, 10.736], ["Ru", 9.289, 1.518, 10.752], ["Ru", 2.237, 2.167, 10.753], ["Ru", 4.82, 2.821, 10.773], ["Ru", 7.422, 3.476, 10.772], ["Ru", 10.017, 4.126, 10.781], ["Ru", 2.957, 4.773, 10.787], ["Ru", 5.554, 5.424, 10.792], ["Ru", 8.156, 6.06, 10.773], ["Ru", 10.749, 6.714, 10.799], ["Ru", 3.698, 7.349, 10.77], ["Ru", 6.287, 7.994, 10.774], ["Ru", 8.9, 8.646, 10.763], ["Ti", 1.48, 2.527, 17.346], ["Ti", 4.516, 3.486, 17.381], ["Ti", 7.434, 4.305, 17.374], ["Ti", 10.283, 5.203, 17.359], ["Ti", 3.481, 6.102, 17.369], ["Ti", 6.362, 6.945, 17.357], ["Ti", 9.366, 7.876, 17.362], ["Ti", 2.678, 8.784, 17.432], ["Ti", 5.626, 9.617, 17.323], ["Ti", 5.528, 0.413, 17.335], ["Ti", 8.22, 1.549, 17.382], ["N", 2.433, 0.835, 18.422], ["N", 6.379, 2.341, 16.743], ["N", 9.326, 3.365, 17.322], ["N", 2.584, 4.247, 17.369], ["N", 5.469, 5.193, 17.365], ["N", 8.316, 6.152, 17.359], ["N", 11.18, 7.047, 17.394], ["N", 4.437, 7.886, 17.458], ["N", 7.432, 9.11, 16.479], ["N", 10.001, 9.884, 18.278], ["N", 9.479, 0.081, 16.344], ["Ru", 10.83, 6.801, 19.611], ["Ru", 8.182, 6.164, 19.593], ["Ru", 5.545, 5.426, 19.615], ["Ru", 2.926, 4.767, 19.648], ["Ru", 9.99, 4.133, 19.727], ["Ru", 7.42, 3.484, 19.78], ["Ru", 4.868, 2.854, 19.774], ["Ru", 2.235, 2.255, 19.81], ["Ru", 9.287, 1.624, 19.793], ["Ru", 6.707, 0.95, 19.736], ["Ru", 4.065, 0.311, 19.604], ["Ru", 4.394, 10.045, 19.726], ["Ru", 11.502, 9.442, 19.712], ["Ru", 8.884, 8.809, 19.71], ["Ru", 6.327, 8.149, 19.724], ["Ru", 3.788, 7.499, 19.678], ["Ru", 2.227, 7.88, 21.768], ["Ru", 9.29, 7.239, 21.735], ["Ru", 6.684, 6.579, 21.763], ["Ru", 4.077, 5.93, 21.747], ["Ru", 11.132, 5.287, 21.755], ["Ru", 8.535, 4.657, 21.788], ["Ru", 5.945, 3.999, 21.82], ["Ru", 3.361, 3.346, 21.834], ["Ru", 0.754, 2.686, 21.893], ["Ru", 7.811, 2.031, 21.893], ["Ru", 5.202, 1.365, 21.853], ["Ru", 2.607, 0.729, 21.926], ["Ru", 9.651, 0.077, 21.844], ["Ru", 10.006, 9.828, 21.908], ["Ru", 7.406, 9.196, 21.809], ["Ru", 4.833, 8.543, 21.826], ["Ru", 10.767, 6.797, 23.953], ["Ru", 8.168, 6.163, 23.935], ["Ru", 5.566, 5.513, 23.942], ["Ru", 2.971, 4.864, 23.942], ["Ru", 10.031, 4.22, 23.953], ["Ru", 7.433, 3.564, 23.961], ["Ru", 4.844, 2.904, 23.975], ["Ru", 2.244, 2.261, 23.98], ["Ru", 9.298, 1.605, 24.003], ["Ru", 6.692, 0.953, 23.972], ["Ru", 4.099, 0.298, 23.985], ["Ru", 4.438, 10.04, 23.973], ["Ru", 11.508, 9.388, 23.968], ["Ru", 8.898, 8.734, 23.961], ["Ru", 6.311, 8.088, 23.967], ["Ru", 3.706, 7.447, 23.936]]}, "run_times": ["r²SCAN relaxation of a bulk crystal, in our DFT code, 2 runs (2 atoms): 6 to 8 s each on 8 vCPUs (AMD EPYC).", "r²SCAN relaxation of the bulk crystals on their common plane lattice, in our DFT code (2 atoms): 112 s on 8 vCPUs (AMD EPYC).", "search for the stack's forms with the learned potentials PET-MAD-XS and PET-MAD, 4 runs (182 atoms): 989 to 1,637 s each on 16 vCPUs (AMD EPYC, Intel Xeon).", "r²SCAN relaxation of the stack, in our DFT code, 9 runs (180 to 182 atoms): 45 to 143 s each on one H200.", "r²SCAN single point of a strained bulk crystal, in our DFT code (2 atoms): 59 s on 8 vCPUs (AMD EPYC).", "r²SCAN single point, in our DFT code, 3 runs (80 to 182 atoms): 38 to 123 s each on one H200.", "r²SCAN relaxation of one of the parted halves, in our DFT code, 2 runs (80 to 102 atoms): 124 to 672 s each on 16 vCPUs (AMD EPYC).", "r²SCAN single point, in our DFT code (80 atoms): 1,661 s on 16 vCPUs (AMD EPYC).", "PBEsol relaxation of a bulk crystal, in our DFT code (2 atoms): 10 s on 8 vCPUs (AMD EPYC).", "PBEsol single point, in our DFT code (80 atoms): 939 s on 16 vCPUs (AMD EPYC).", "RPBE relaxation of a bulk crystal, in our DFT code (2 atoms): 10 s on 8 vCPUs (AMD EPYC).", "RPBE single point, in our DFT code (80 atoms): 860 s on 16 vCPUs (AMD EPYC).", "r²SCAN single point, in our DFT code, in which at least one calculation stopped for want of memory: 599 s on 16 vCPUs (Intel Xeon).", "r²SCAN single point, in our DFT code (102 atoms): 844 s on 32 vCPUs (AMD EPYC).", "PBEsol single point, in our DFT code, in which at least one calculation stopped for want of memory: 225 s on 16 vCPUs (AMD EPYC).", "PBEsol single point, in our DFT code (102 atoms): 40 s on one H100.", "RPBE single point, in our DFT code, in which at least one calculation stopped for want of memory: 239 s on 16 vCPUs (AMD EPYC).", "RPBE single point, in our DFT code (102 atoms): 617 s on 32 vCPUs (AMD EPYC).", "PBEsol single point, in our DFT code, 3 runs (80 to 182 atoms): 32 to 58 s each on one H200.", "RPBE single point, in our DFT code, 3 runs (80 to 182 atoms): 25 to 63 s each on one H200.", "r²SCAN relaxation of one of the parted halves, in our DFT code, 2 runs (80 to 102 atoms): 12 to 35 s each on one H200.", "r²SCAN transmission in our DFT code (358 atoms): 255 s on one H200.", "PBEsol transmission in our DFT code (358 atoms): 223 s on one H200.", "LAK transmission in our DFT code (358 atoms): 284 s on one H200."]}